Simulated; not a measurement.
{"formula": "PbInCrF6", "space_group": "P-31c", "property": "effective masses", "method": {"name": "r²SCAN+U without spin–orbit coupling or phonons, as the bare bands' conductivity masses, averaged over each edge's carriers at 300 K", "program": "The DFT code and BoltzTraP2 26.3.1"}, "notes": ["A carrier's mass is the harmonic mean over directions.", "The distance to the next band is the least at one k-point, among the states within 0.1 eV of the edge.", "A density-of-states mass is that of one band with both spins which would hold as many carriers.", "Spin–orbit coupling on its heavy atoms can change the masses markedly.", "The moments are held in their order, which a real crystal may have lost at 300 K. Another order, even of nearly the same energy, can halve or double a heavy mass.", "These masses can depend strongly on the U, and with the same U two codes differed by a quarter in one of our tests. Real carriers in such a crystal may hop as small polarons, which are left out.", "The remaining notes are on the crystal's structure and ground state.", "In our tests on five chlorides and bromides, the gap in r²SCAN with a U was up to 1.5 eV too narrow. We have tested no fluoride, whose gap may be several eV too narrow.", "With spin–orbit coupling a gap in r²SCAN+U is usually too narrow, so it needn't be nearer the real one than the gap without.", "r²SCAN+U can choose the wrong magnetic order, or give one to a crystal that really has none."], "caution": "Some of these results are doubtful; see the notes after them.", "structure": {"cell": {"a": 6.104, "c": 9.119}, "sites": [["Pb", "2b", 0, 0, 0], ["In", "2c", "1/3", "2/3", 0.25], ["Cr", "2d", "2/3", "1/3", 0.25], ["F", "12i", 0.0878, 0.3967, 0.6289]], "relaxed_in": "r²SCAN+U (U = 1 eV on Cr)", "starting_structure": "a calculated one from the Alexandria database"}, "values": {"electron_mass_mₑ": 1.3, "electron_masses_by_direction_mₑ": {"in the ab plane": 1.7, "along c": 0.95}, "electron_density_of_states_mass_mₑ": 2.0, "effective_density_of_conduction_states_at_300_K_per_cm3": 7.2e+19, "conduction_bottom_at": "M", "distance_to_the_next_conduction_band_of_its_spin_eV": 0.19, "distance_to_the_conduction_bottom_of_the_other_spin_eV": 0.17, "hole_mass_mₑ": 4.3, "hole_masses_by_direction_mₑ": {"in the ab plane": 5.0, "along c": 3.4}, "hole_density_of_states_mass_mₑ": 4.5, "effective_density_of_valence_states_at_300_K_per_cm3": 2.4e+20, "valence_top_at": "M", "distance_to_the_next_valence_band_of_its_spin_eV": 0.04, "distance_to_the_valence_top_of_the_other_spin_eV": 0.19}, "ground_state": {"method": "r²SCAN+U", "program": "dft", "energy_above_hull_meV_per_atom": 90, "magnetic_order": "ferromagnetic", "kind_of_order_is_decided_in_this_method": false}, "notes_on_the_results": {"notes": ["The remaining notes are on the crystal's structure and ground state.", "The magnetic order is undecided, since the lowest states are too close to rank with confidence.", "The gap depends on the order: in r²SCAN+U and on the same k-points, another state, with opposed spins and no net moment, has a gap that is 0.17 eV wider."], "on_the_method": {"known_error": "We have no test on magnets or on bands as narrow as its holes', whose masses depend strongly on the functional and the U, and whose real carriers often hop as small polarons."}}, "run_times": {"this_property": ["r²SCAN+U single point with band energies, 5 runs (18 atoms, 144 k-points, spin-polarised): from 22 s (bands at 166 k-points) to 56 s (bands at 320 k-points) on 16 vCPUs (Intel Xeon), summing to 3.2 min.", "BoltzTraP2, band interpolation and Boltzmann transport (18 atoms, 9 bands, 356 irreducible k-points): 5 s on 4 vCPUs (AMD EPYC).", "Together these used 52 vCPU-minutes."]}}